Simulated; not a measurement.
{"formula": "FeRuSi2", "space_group": "P4/mmm", "property": "plasma frequency and Fermi velocity", "method": {"name": "r²SCAN", "program": "The DFT code and BoltzTraP2 26.3.1", "known_error": "In our tests on 28 metals, its plasma frequencies missed the measured ones by 13% in the median and were mostly too high, most of all in the magnets Fe and FeSn, at 1.7 and 2.6 times the measured."}, "notes": ["The sums over the Fermi surface are at 300 K, without spin–orbit coupling, averaged over magnetic domains. The plasma frequency is Drude's, unscreened. All electrons are taken to have one mean free path λ, which isn't calculated. Correlations that make electrons heavier are left out.", "These are the figures of the magnetic order that is given, and can change much with that order.", "The remaining notes are on the crystal's structure and ground state.", "r²SCAN puts the magnetic metals Cr, Fe and Co too low in energy beside many of their compounds, so one that has been made can seem unstable, most of all where that element is among its competing phases.", "r²SCAN can give a metal moments that are too large, or that the real one lacks, and can choose the wrong order."], "caution": "Some of these results are doubtful; see the notes after them.", "values": {"plasma_frequency_eV": 4.27, "rms_fermi_velocity_1e5_m_per_s": 6.83, "resistivity_times_mean_free_path_1e-16_ohm_m2": 20.2, "lowest_plasma_frequency_eV": 4.17, "highest_plasma_frequency_eV": 4.32, "resistivity_times_mean_free_path_along_best_axis_1e-16_ohm_m2": 19.6, "resistivity_times_mean_free_path_along_worst_axis_1e-16_ohm_m2": 21.4}, "structure": {"cell": {"a": 2.839, "c": 5.633}, "sites": [["Fe", "1a", 0, 0, 0], ["Ru", "1b", 0, 0, 0.5], ["Si", "2h", 0.5, 0.5, 0.2353]], "relaxed_in": "r²SCAN", "starting_structure": "a calculated one from the Alexandria database"}, "ground_state": {"method": "r²SCAN", "program": "dft", "energy_above_hull_meV_per_atom": 60, "magnetic_order": "antiferromagnetic"}, "notes_on_the_results": {"notes": ["The plasma frequency is 4.32 eV in the ab plane and 4.17 along c, with a root mean square of 4.27. On their own k-mesh, these sums have 0.17 states per eV and atom at the Fermi level.", "The resistivity times λ is 19.6 × 10⁻¹⁶ Ω m² in the ab plane and 21.4 along c, with a harmonic mean of 20.2.", "A check of the slopes at some points suggests that the interpolation makes the plasma frequency about 5% too low.", "The remaining notes are on the crystal's structure and ground state.", "In its magnetic order, a distortion strains the crystal by up to 0.5%, which is averaged out in the structure that is given."]}, "run_times": {"this_property": ["r²SCAN single point with band energies, 35 runs (8 atoms, 980 k-points, spin-polarised): from 12 s (bands at 375 k-points) to 23 s (bands at 924 k-points) on 16 vCPUs (AMD EPYC), summing to 11 min.", "BoltzTraP2, band interpolation and Boltzmann transport, 4 runs (8 atoms): from 10 s (8 bands, 144 irreducible k-points) to 70 s (14 bands, 2,511 irreducible k-points) on 4 vCPUs (AMD EPYC), summing to 2.0 min.", "BoltzTraP2, band interpolation and Boltzmann transport, 2 runs (8 atoms, 14 bands): 2.8 min (6,624 irreducible k-points) and 11 min (13,860 irreducible k-points) on 32 vCPUs.", "Together these used 10 vCPU-hours."]}}